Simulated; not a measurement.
{"formula": "Tl2Cr2TeS6", "space_group": "C2/m", "property": "magnetic ground state among collinear orders", "method": {"name": "r²SCAN", "program": "dft", "known_error": "On insulators without a U in our tests, it told rightly whether a magnet has a net moment or is an antiferromagnet in 124 of 135, missed measured ordered moments by 0.4 μB on average, and gave an order to 9 of 22 that really have none. Its competing phases and elements may have used any of our builds. Put on one zero, their energies agreed within 0.13 meV per atom in nine of ten, but about one magnetic run in fifty ended in another state."}, "notes": ["The moments are spins alone, and a site's is that within a sphere whose radius is about 0.4 of its atom's shortest bond.", "A label such as S1 counts that element's sites, in the structure's order.", "The values with spin–orbit coupling rest on a further run, with no atom moved and the spins started along c. All the others leave it out."], "caution": "Some of these results are doubtful; see the notes after them.", "values": {"magnetic_order": "ferromagnetic", "kind_of_order_is_decided_in_this_method": true, "net_moment_μB_per_formula_unit": 6.0, "magnetisation_T": 0.27, "site_moments_μB": {"Cr": 2.79, "Te": 0.05, "S1": -0.05, "S2": -0.05}, "with_spin_orbit": {"sizes_of_spin_moments_μB": {"Cr": 2.79}, "net_spin_moment_μB_per_formula_unit": 5.99}, "without_it_on_the_same_k_points": {"sizes_of_spin_moments_μB": {"Cr": 2.79}, "net_spin_moment_μB_per_formula_unit": 6.0}, "list_of_orders": [{"order": "parallel spins", "energy_meV_per_magnetic_atom": 0}, {"order": "spins opposed in none of the Cr–Cr pairs at 3.64 Å, none at 3.66 Å, none at 7.30 Å and all at 7.76 Å", "energy_meV_per_magnetic_atom": 3.0}, {"order": "spins opposed in half of the Cr–Cr pairs at 3.64 Å, none at 3.66 Å, all at 7.30 Å and all at 7.76 Å", "energy_meV_per_magnetic_atom": 10.5}, {"order": "spins opposed in half of the Cr–Cr pairs at 3.64 Å, none at 3.66 Å, all at 7.30 Å and none at 7.76 Å", "energy_meV_per_magnetic_atom": 10.8}, {"order": "spins opposed in all of the Cr–Cr pairs at 3.64 Å, none at 3.66 Å, none at 7.30 Å and all at 7.76 Å", "energy_meV_per_magnetic_atom": 20}]}, "structure": {"cell": {"a": 6.316, "b": 10.958, "c": 7.759, "beta": 104.65}, "sites": [["Tl", "4g", 0, 0.1603, 0], ["Cr", "4h", 0, 0.3328, 0.5], ["Te", "2c", 0, 0, 0.5], ["S", "4i", 0.3032, 0, 0.3188], ["S", "8j", 0.2352, 0.1781, 0.6813]], "relaxed_in": "r²SCAN", "starting_structure": "a calculated one from the Alexandria database"}, "ground_state": {"method": "r²SCAN", "program": "dft", "energy_above_hull_meV_per_atom": 35}, "notes_on_the_results": {"notes": ["By their coarse meshes of k-points, the list's energies can be several meV off.", "This is the lowest state found from 14 collinear starts. The list's distances and energies, per Cr, are from rougher runs with fewer k-points, on the structure relaxed from parallel spins. With the two compared states relaxed and with the full k-points, the best other state lies 2.9 meV per Cr higher. The gap depends on the magnetic order: on the k-points of the final runs in r²SCAN, an order with opposed spins at +2.9 meV per Cr has a gap about 0.4 eV wider than the given order's. The list leaves out further states, from +11.6 up.", "Without a U, the gap in r²SCAN of a compound with moments on an open d shell can be several times too narrow."]}}